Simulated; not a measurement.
{"formula": "TaMn4Ir", "space_group": "F-43m", "property": "electric field gradients and quadrupole couplings", "method": {"name": "r²SCAN", "program": "dft", "known_error": "In our tests on 74 crystals, none a known magnet or with a U, 83 quadrupole couplings lay typically 10% from the measured ones, but small ones can be far off, and in four salts with nearly degenerate d orbitals Fe's Mössbauer splittings were mostly 1.6 to 3 times too large."}, "notes": ["The gradients are for atoms at rest. Vzz is the tensor's principal value of largest size. A coupling is the size of eQVzz/h, for the isotope's tabulated quadrupole moment Q (Stone, IAEA, INDC(NDS)-0833, 2021).", "Spin–orbit coupling is left out, which can move the gradients at and beside Ta and Ir. In our tests it moved some heavy elements' by next to nothing, and Bi's in Bi₂Se₃ by over half.", "The gradients are those of the magnetic state, whose order, uneven filling of the orbitals or slight distortion can give a site a gradient or an asymmetry that the structure's symmetry forbids. Where it makes a site's atoms differ, the largest is given. An NQR line leaves out the hyperfine field of that order, which would split it.", "The remaining notes are on the crystal's structure and ground state.", "r²SCAN can give a metal moments that are too large, or that the real one lacks, and can choose the wrong order."], "caution": "Some of these results are doubtful; see the notes after them.", "structure": {"cell": {"a": 6.879}, "sites": [["Ta", "4a", 0, 0, 0], ["Mn", "16e", 0.6234, 0.6234, 0.6234], ["Ir", "4c", 0.25, 0.25, 0.25]], "relaxed_in": "r²SCAN", "starting_structure": "a calculated one from the Alexandria database"}, "values": {"sites": {"Ta": {"Vzz_1e21_V_per_m2": -0.94, "asymmetry": 0.0, "isotope": "181Ta", "quadrupole_coupling_size_MHz": 72.0, "highest_NQR_line_MHz": 15.4}, "Mn": {"Vzz_1e21_V_per_m2": 1.27, "asymmetry": 0.6, "Vzz_axis": "along ⟨110⟩", "isotope": "55Mn", "quadrupole_coupling_size_MHz": 10.1, "highest_NQR_line_MHz": 2.86}, "Ir": {"Vzz_1e21_V_per_m2": null}}}, "ground_state": {"method": "r²SCAN", "program": "dft", "energy_above_hull_meV_per_atom": 174, "magnetic_order": "antiferromagnetic"}, "notes_on_the_results": {"notes": ["In 10²¹ V/m², Vzz comes out as −3.46 (asymmetry 0.00) at Ir. That isn't given as a value, since this run lacks the harder PAW data that we use for that element.", "By Löwdin's projections, Mn's d orbitals hold 5.79 electrons, and dxy + dx²−y² − (dxz + dyz)/2 − dz² is +0.07, with z along the axis of Vzz. These counts move charge from anions to cations, so they compare only between sites with like neighbours, and to about 0.03 electron. A positive imbalance makes Vzz more positive, but uneven p orbitals, which aren't counted, often outweigh it.", "At Ta, a coarser mesh of k-points may change the gradient by up to a quarter, or by 0.04 × 10²¹ V/m² where it is small.", "The remaining notes are on the crystal's structure and ground state.", "In its magnetic order, a distortion strains the crystal by up to 1.1% and shifts atoms by up to 0.05 Å, which is averaged out in the structure that is given."]}, "run_times": {"this_property": ["r²SCAN single point with electric field gradients, 2 runs (12 atoms, spin-polarised): 33 s (490 k-points) and 50 s (1,134 k-points) on 16 vCPUs (AMD EPYC).", "r²SCAN single point (12 atoms, 490 k-points, spin-polarised): 31 s on 16 vCPUs (AMD EPYC).", "Together these used 30 vCPU-minutes."]}}